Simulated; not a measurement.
{"film": "amorphous SiO₂", "guest": "Sc", "charge": "+1", "method": "Plane-wave PAW DFT in our DFT code, at Γ, in fixed periodic cells with one added atom of the guest. Many starts were proposed by a learned potential, and r²SCAN found every structure here, with a cutoff of 330 eV, coarse grids and a held total spin. Energies are single points at those structures, with a free spin and the program's search for lower electronic states, in r²SCAN, r²SCAN+rVV10 and PBEsol at 570 eV, and in HSE06 and DD-PBE0 at 510 eV. (The cutoffs are smooth, and the program's warnings quote their upper ends, 10% higher.) Another method may prefer another site, spin or path than r²SCAN's. DD-PBE0 is PBE0 with 1/ε∞ of exact exchange, here 0.47. A full shell with a wide gap was tested for a magnetic state only in r²SCAN. There is no spin–orbit coupling, and no thermal or zero-point term. A cell's highest filled and lowest empty Kohn–Sham levels are given where they lie at the guest, shifted for its images, which can put them outside the gap.", "cells": "The film is modelled by 6 periodic cells, with no surface, which were chosen from 12 for a low energy, a wide gap and few dangling bonds. First the learned potential PET-MAD-S 1.6 quenched them from the melt at a median rate of about 80 K/ps, with springs to keep hot anions from pairing. r²SCAN, in an earlier build of our DFT code, then aged each by keeping whichever of over 100 local disturbances lowered it, and r²SCAN+rVV10 relaxed it to zero stress. This record uses 4 of them.", "check_against_measurements": "This missed its check. In SiO₂, r²SCAN's barriers of Na⁺ and Cu⁺ are 32% and 19% under those from transit times in thermal oxide: 0.66 eV (Stagg, Appl. Phys. Lett., 1977) and 0.93 ± 0.2 eV (Shacham-Diamand et al., J. Electrochem. Soc., 1993, where the charge is our assumption). Ag⁺'s and Cs⁺'s are 56% and 35% under measurements that may include an ion's injection or its release from a trap.", "known_errors": "Cells' barriers scatter by a median 21% of their mean. A missed chain leaves a barrier too high, and a missed site too low. Searched twice as hard from another seed, 11 barriers under 2.8 eV moved by a mean of 7% (37% at worst). Higher ones are usually too high: 11 moved by a mean of 12% (39% at worst), mostly downwards. The RPA, at r²SCAN's structures, differed from 113 full shells' barriers by a mean of 4%, and VASP's r²SCAN from 14 barriers by 1%. In cells four times as large, 9 barriers at charge +1 moved by a mean of 1.4%, and 3 other saddles weren't found again. Real films have rarer and deeper traps, and other defects, than a few small cells do.", "film_alone": {"atoms_in_a_cell": {"O": 72, "Si": 36}, "density_g_per_cm3": 2.24, "r²SCAN_permittivity_at_Γ_as_a_median_of_three_cells": {"static": 3.82, "optical": 2.14}, "gap_at_Γ_eV": {"r²SCAN": 6.39, "r²SCAN+rVV10": 6.27, "PBEsol": 5.66, "HSE06": 7.5, "DD-PBE0": 10.58}}, "definitions": "A cell's barrier is the highest top on the lowest chain of hops found that takes the guest from its lowest site to a site at least 10 Å away, and counts from the lowest site. The search, in r²SCAN, pulled the guest from the low sites in many directions, ran elastic bands between some of them, converged the saddles that mattered, and relaxed to both sides of each. The other methods were run only at the first site and r²SCAN's one or two highest tops, so they can miss their own highest. It's that atom's own barrier, with no field and no other defect. The charge is the whole cell's, and the barrier has no correction for its images. The film's strain energy is that of its atoms as they stand, with the guest taken away, over the untouched film. Its lasting change compares the last site with the first, each emptied and relaxed. Two of the film's atoms count as bonded up to 0.33 Å over their covalent radii's sum, unless both are Si, Ge, B or P and they share two or more N, O or C neighbours. A bond is listed as broken or made only if their distance also changes by over 0.5 Å, and a metal's contacts with metals, Si or Ge aren't listed.", "this_charge's_mean_energy_over_the_stablest_at_mid-gap_eV": {"r²SCAN": 0.0, "HSE06": 0.0}, "mean_barrier_eV": {"r²SCAN": 2.97, "r²SCAN+rVV10": 2.97, "PBEsol": 2.8, "HSE06": 3.07, "DD-PBE0": 3.39}, "methods_spread_percent_of_r²SCAN's": 20, "methods_agree_on_the_cells'_order": true, "rates": {"about": "log₁₀ of the rate a second of such a move, from each method's mean barrier, with an assumed prefactor of 10¹³ a second, no field, and the film and the charge unchanged. An error of 0.2 eV is 1.5 powers of ten at 400 °C.", "100 °C": {"r²SCAN": -27.1, "r²SCAN+rVV10": -27.1, "PBEsol": -24.8, "HSE06": -28.5, "DD-PBE0": -32.8, "r²SCAN's_slowest_and_fastest_cells": [-32.6, -20.4]}, "400 °C": {"r²SCAN": -9.2, "r²SCAN+rVV10": -9.2, "PBEsol": -8.0, "HSE06": -10.0, "DD-PBE0": -12.4, "r²SCAN's_slowest_and_fastest_cells": [-12.3, -5.5]}}, "by_cell": {"cell 1": {"search": "12 paths that a learned potential proposed, 805 pulls (147 of them drawing together atoms of the film that had lost a bond) and 20 bands met 384 sites and 82 converged saddles, in 32,192 force calls, of which the last 4,178 gained little or nothing.", "barrier_eV": {"r²SCAN": 3.38, "r²SCAN+rVV10": 3.3, "PBEsol": 3.09, "HSE06": 3.56, "DD-PBE0": 3.83}, "r²SCAN": {"lowest_site": {"film's_bonds_changed": {"broken": {"Si–O": 3}, "made": {"Si–O": 1, "Si–Si": 1}}, "neighbours_Å": "O 1.86, O 1.89, O 2.24, O 2.31, O 2.32", "cell's_moment_μB": 0, "lowest_empty_level": {"over_the_film's_valence_edge_eV": 4.89, "share_on_the_guest": 0.77}, "film's_strain_energy_eV": 10.09, "atoms_within_3.6_Å_of_the_guest_xyz": "O -1.32 -0.32 -1.28; O 1.64 0.65 -0.68; O 0.59 -2.13 0.36; O -1.37 1.30 1.33; O -0.53 -0.82 2.11; Si -1.93 0.06 2.27; Si 0.05 -2.34 1.93; Si 2.67 1.70 -0.06; O 1.93 2.43 1.20; Si 0.36 -3.24 -0.88; O -1.16 3.19 -0.30; O 0.60 -2.48 -2.25; Si -1.08 2.96 1.31; Si -2.35 -0.79 -2.42"}, "highest_top": {"distance_from_the_lowest_site_Å": 2.8, "film's_bonds_changed_since_then": {"broken": {"Si–O": 1, "Si–Si": 1}, "made": {"Si–O": 2}}, "neighbours_Å": "O 1.85, O 2.18, O 2.21, O 2.35, O 2.74, O 2.81", "guest's_Bader_charge_e": 2.03, "cell's_moment_μB": 0, "highest_filled_level": {"over_the_film's_valence_edge_eV": 2.5, "share_on_the_guest": 0.08}, "lowest_empty_level": {"over_the_film's_valence_edge_eV": 3.67, "share_on_the_guest": 0.78}, "film's_strain_energy_eV": 8.4, "atoms_within_3.6_Å_of_the_guest_xyz": "O 0.67 -0.22 -1.71; O 0.37 2.04 -0.68; O -1.90 -1.08 -0.27; O 2.21 0.29 0.76; Si 1.14 1.31 -2.08; O -0.11 -2.68 0.56; O 0.70 -0.06 2.72; Si -1.32 -2.61 -0.55; Si 2.29 -0.10 2.37; O -0.63 -2.68 -1.99; O 2.72 1.12 -1.70; O -1.80 -0.21 2.91; Si -3.46 -0.36 -0.36; Si -0.38 3.49 -0.37; Si 3.39 0.96 -0.26; Si -2.16 0.99 -2.67"}, "hops": [{"top_eV": 3.38, "neighbours_at_the_top_Å": "O 1.85, O 2.18, O 2.21, O 2.35, O 2.74, O 2.81", "next_site_eV": 1.83, "neighbours_there_Å": "O 1.88, O 1.91, O 2.30, O 2.34, O 2.77, O 2.80", "guest_moves_Å": 2.7, "film's_largest_move_Å": 2.2, "lesser_sites_passed": 7}, {"top_eV": 3.11, "top_is": "the highest point of a pull or a band, as no saddle converged", "neighbours_at_the_top_Å": "O 1.96, O 2.00, O 2.09, O 2.39, O 2.42", "next_site_eV": 0.65, "neighbours_there_Å": "O 1.84, O 1.92, O 2.19, O 2.35, O 2.47", "guest_moves_Å": 0.9, "film's_largest_move_Å": 2.2, "lesser_sites_passed": 1}, {"top_eV": 2.6, "neighbours_at_the_top_Å": "O 2.15, O 2.31, O 2.39", "next_site_eV": 1.76, "neighbours_there_Å": "O 1.84, O 2.30, O 2.36, O 2.40, Si 2.51, O 2.94", "guest_moves_Å": 1.7, "film's_largest_move_Å": 1.8, "lesser_sites_passed": 4}, {"top_eV": 3.11, "neighbours_at_the_top_Å": "O 1.85, O 1.98, O 2.19, O 2.30, O 2.92, O 2.92", "next_site_eV": 1.08, "neighbours_there_Å": "O 1.89, O 2.20, O 2.31, O 2.33, O 2.37, Si 2.54", "guest_moves_Å": 3.2, "film's_largest_move_Å": 1.6, "lesser_sites_passed": 3}, {"top_eV": 2.82, "neighbours_at_the_top_Å": "O 2.01, O 2.17, O 2.25, O 2.28, O 2.28", "next_site_eV": 1.19, "neighbours_there_Å": "O 1.90, O 2.36, O 2.41, O 2.45, O 2.47, O 2.48, Si 2.79", "guest_moves_Å": 0.8, "film's_largest_move_Å": 2.5}, {"top_eV": 2.44, "neighbours_at_the_top_Å": "O 2.21, O 2.35, O 2.47, O 2.69, O 2.92", "next_site_eV": 2.2, "neighbours_there_Å": "O 2.23, O 2.30, O 2.42, O 2.52", "guest_moves_Å": 8.9, "film's_largest_move_Å": 1.7, "lesser_sites_passed": 3}], "film's_bonds_changed_at_the_end": {"broken": {"Si–O": 1, "Si–Si": 1}, "made": {"Si–O": 3}}, "lasting_change_in_the_film_eV": -9.3}}, "cell 2": {"search": "10 paths that a learned potential proposed, 338 pulls (71 of them drawing together atoms of the film that had lost a bond) and 20 bands met 208 sites and 49 converged saddles, in 15,781 force calls, of which the last 7,833 gained little or nothing.", "barrier_eV": {"r²SCAN": 2.93, "r²SCAN+rVV10": 2.97, "PBEsol": 2.77, "HSE06": 2.89, "DD-PBE0": 3.18}, "r²SCAN": {"lowest_site": {"film's_bonds_changed": {"broken": {"Si–O": 1}}, "neighbours_Å": "O 1.85, O 2.27, O 2.40, O 2.54, Si 2.77", "guest's_Bader_charge_e": 1.94, "cell's_moment_μB": 0, "highest_filled_level": {"over_the_film's_valence_edge_eV": 1.26, "share_on_the_guest": 0.28}, "lowest_empty_level": {"over_the_film's_valence_edge_eV": 3.9, "share_on_the_guest": 0.78}, "film's_strain_energy_eV": 6.42, "atoms_within_3.6_Å_of_the_guest_xyz": "O -0.72 -0.67 -1.57; O 1.81 0.44 -1.30; O -1.13 -1.73 1.23; O 0.97 0.25 2.33; Si -1.67 2.12 -0.62; O 1.36 -2.17 1.72; O 2.23 -2.08 -1.35; Si -1.18 -1.81 -2.60; Si 2.02 2.01 -1.85; O -1.04 1.83 2.70; Si -0.10 -2.78 2.04; Si 2.08 -0.98 2.58; O 1.75 2.93 -0.57; Si 3.03 -0.70 -1.59; O -2.98 1.40 -1.28"}, "highest_top": {"distance_from_the_lowest_site_Å": 10.3, "film's_bonds_changed_since_then": {"broken": {"Si–O": 1}, "made": {"Si–O": 1}}, "neighbours_Å": "O 1.78, Si 2.65", "guest's_Bader_charge_e": 1.79, "cell's_moment_μB": 0, "highest_filled_level": {"over_the_film's_valence_edge_eV": 0.71, "share_on_the_guest": 0.36}, "lowest_empty_level": {"over_the_film's_valence_edge_eV": 2.83, "share_on_the_guest": 0.88}, "film's_strain_energy_eV": 5.91, "atoms_within_3.6_Å_of_the_guest_xyz": "O -0.88 -1.44 -0.57; Si 0.81 -0.72 -2.42; O 0.52 -2.56 1.77; O -2.68 0.98 -1.74; Si -2.09 -2.55 -0.64; O -0.98 -0.93 3.09; O -0.55 -0.75 -3.33; O 1.31 -2.28 -2.32"}, "hops": [{"top_eV": 2.14, "neighbours_at_the_top_Å": "O 2.17, O 2.28, O 2.30, O 2.51, O 2.60, Si 2.68", "next_site_eV": 0.39, "neighbours_there_Å": "O 1.91, O 1.92, O 2.30, O 2.36, O 2.39, Si 2.71", "guest_moves_Å": 3.6, "film's_largest_move_Å": 1.2, "lesser_sites_passed": 4}, {"top_eV": 1.27, "neighbours_at_the_top_Å": "O 1.86, O 2.27, O 2.34, O 2.34, Si 2.54, O 2.67", "next_site_eV": 1.04, "neighbours_there_Å": "O 1.86, O 2.26, O 2.26, O 2.33, Si 2.68", "guest_moves_Å": 0.7, "film's_largest_move_Å": 1.9}, {"top_eV": 1.48, "neighbours_at_the_top_Å": "O 1.82, O 2.29, O 2.50, Si 2.63, O 2.86, O 2.88", "next_site_eV": 0.87, "neighbours_there_Å": "O 1.82, O 2.20, O 2.31, O 2.50, O 2.90", "guest_moves_Å": 2.0, "film's_largest_move_Å": 0.4}, {"top_eV": 2.85, "neighbours_at_the_top_Å": "O 2.08, O 2.21, O 2.28, O 2.51", "next_site_eV": 2.08, "neighbours_there_Å": "O 2.25, O 2.26, O 2.29, O 2.48", "guest_moves_Å": 0.8, "film's_largest_move_Å": 1.1}, {"top_eV": 2.65, "neighbours_at_the_top_Å": "O 2.18, O 2.20, O 2.86", "next_site_eV": 1.79, "neighbours_there_Å": "O 1.83, O 2.07, O 2.34, O 2.87", "guest_moves_Å": 4.2, "film's_largest_move_Å": 1.2, "lesser_sites_passed": 2}, {"top_eV": 2.93, "neighbours_at_the_top_Å": "O 1.78, Si 2.65", "next_site_eV": 2.07, "neighbours_there_Å": "O 1.86, O 2.23, O 2.40, Si 2.52, O 2.55", "guest_moves_Å": 3.3, "film's_largest_move_Å": 1.1, "lesser_sites_passed": 1}], "film's_bonds_changed_at_the_end": {"broken": {"Si–O": 1}, "made": {"Si–O": 1}}, "lasting_change_in_the_film_eV": 0.0}}, "cell 3": {"search": "4 paths that a learned potential proposed, 814 pulls (98 of them drawing together atoms of the film that had lost a bond) and 19 bands met 209 sites and 52 converged saddles, in 23,912 force calls, of which the last 7,317 gained little or nothing.", "barrier_eV": {"r²SCAN": 3.09, "r²SCAN+rVV10": 3.09, "PBEsol": 2.88, "HSE06": 3.2, "DD-PBE0": 3.42}, "r²SCAN": {"lowest_site": {"film's_bonds_changed": {"broken": {"Si–O": 2}}, "neighbours_Å": "O 1.88, O 1.89, O 2.25, O 2.33, O 2.46", "guest's_Bader_charge_e": 2.12, "cell's_moment_μB": 0, "highest_filled_level": {"over_the_film's_valence_edge_eV": 0.13, "share_on_the_guest": 0.01}, "lowest_empty_level": {"over_the_film's_valence_edge_eV": 4.28, "share_on_the_guest": 0.09}, "film's_strain_energy_eV": 10.15, "atoms_within_3.6_Å_of_the_guest_xyz": "O 1.70 -0.57 -0.56; O -1.06 -1.43 0.62; O -0.08 2.12 -0.73; O 0.47 0.60 2.20; O -0.79 0.39 -2.29; Si -0.60 2.05 -2.31; Si 1.32 2.94 -0.33; Si 2.56 -1.94 -0.61; Si -1.80 -2.00 1.93; O 1.52 2.73 1.25; O 2.49 2.22 -1.13; Si 1.66 1.83 2.59; O -3.01 -0.87 -1.74; O 2.11 -2.83 0.67"}, "highest_top": {"distance_from_the_lowest_site_Å": 11.9, "film's_bonds_changed_since_then": {"broken": {"Si–O": 2}, "made": {"Si–O": 2, "Si–Si": 1}}, "neighbours_Å": "O 1.67, O 2.26, O 2.28, O 2.86, O 2.92", "guest's_Bader_charge_e": 1.87, "cell's_moment_μB": 0, "highest_filled_level": {"over_the_film's_valence_edge_eV": 0.29, "share_on_the_guest": 0.17}, "lowest_empty_level": {"over_the_film's_valence_edge_eV": 4.9, "share_on_the_guest": 0.72}, "film's_strain_energy_eV": 9.1, "atoms_within_3.6_Å_of_the_guest_xyz": "O -0.44 -0.48 -1.54; O -2.22 0.05 0.41; O 0.30 -2.19 0.55; O -1.26 2.26 1.21; O 1.34 -0.88 2.44; Si -0.70 -3.12 -0.42; Si -2.70 1.47 1.06; O 2.40 0.12 -2.21; O -2.15 -2.47 -0.26; Si 1.24 -2.44 1.92; Si -3.13 -1.22 -0.17; O 3.44 0.69 0.04"}, "hops": [{"top_eV": 1.45, "neighbours_at_the_top_Å": "O 1.92, O 1.94, O 2.11, O 2.26, O 2.40", "next_site_eV": 1.0, "neighbours_there_Å": "O 1.88, O 2.05, O 2.07, O 2.21, O 2.41", "guest_moves_Å": 2.9, "film's_largest_move_Å": 3.6, "lesser_sites_passed": 3}, {"top_eV": 2.44, "neighbours_at_the_top_Å": "O 1.75, O 2.10, O 2.42, O 2.64", "next_site_eV": 2.03, "neighbours_there_Å": "O 1.78, O 2.21, O 2.27, O 2.27, O 2.38", "guest_moves_Å": 3.0, "film's_largest_move_Å": 1.3, "lesser_sites_passed": 1}, {"top_eV": 2.93, "neighbours_at_the_top_Å": "O 1.70, O 2.30, O 2.37, O 2.45", "next_site_eV": 2.47, "neighbours_there_Å": "O 1.67, O 2.43, O 2.44, O 2.45, O 2.68, O 2.73", "guest_moves_Å": 4.5, "film's_largest_move_Å": 4.0, "lesser_sites_passed": 2}, {"top_eV": 2.85, "neighbours_at_the_top_Å": "O 1.67, O 2.33, O 2.36, O 2.78, O 2.93", "next_site_eV": 2.27, "neighbours_there_Å": "O 1.68, O 2.22, O 2.38, O 2.39, O 2.44", "guest_moves_Å": 2.4, "film's_largest_move_Å": 0.5}, {"top_eV": 3.0, "neighbours_at_the_top_Å": "O 1.72, O 2.21, O 2.35, O 2.42, O 2.51", "next_site_eV": 0.89, "neighbours_there_Å": "O 1.84, O 1.89, O 2.31, O 2.39, O 2.49", "guest_moves_Å": 0.3, "film's_largest_move_Å": 3.5}, {"top_eV": 3.09, "neighbours_at_the_top_Å": "O 1.67, O 2.26, O 2.28, O 2.86, O 2.92", "next_site_eV": 2.63, "neighbours_there_Å": "O 1.67, O 2.31, O 2.37, O 2.46, O 2.61", "guest_moves_Å": 4.9, "film's_largest_move_Å": 3.6, "lesser_sites_passed": 6}], "film's_bonds_changed_at_the_end": {"broken": {"Si–O": 2}, "made": {"Si–O": 2, "Si–Si": 1}}, "lasting_change_in_the_film_eV": 7.79}}, "cell 4": {"search": "11 paths that a learned potential proposed, 329 pulls (27 of them drawing together atoms of the film that had lost a bond) and 19 bands met 189 sites and 50 converged saddles, in 13,020 force calls, of which the last 4,048 gained little or nothing.", "barrier_eV": {"r²SCAN": 2.47, "r²SCAN+rVV10": 2.51, "PBEsol": 2.47, "HSE06": 2.62, "DD-PBE0": 3.12}, "r²SCAN": {"lowest_site": {"film's_bonds_changed": {"broken": {"Si–O": 1}}, "neighbours_Å": "O 1.94, O 2.15, O 2.18, O 2.19, O 2.28, O 2.29, O 2.38", "guest's_Bader_charge_e": 2.12, "cell's_moment_μB": 0, "highest_filled_level": {"over_the_film's_valence_edge_eV": 1.25, "share_on_the_guest": 0.01}, "lowest_empty_level": {"over_the_film's_valence_edge_eV": 4.4, "share_on_the_guest": 0.78}, "film's_strain_energy_eV": 8.87, "atoms_within_3.6_Å_of_the_guest_xyz": "O 1.72 -0.89 0.06; O -0.85 1.97 0.17; O -0.66 -1.80 -1.03; O 0.68 1.31 -1.61; O 0.78 0.03 2.14; O -1.56 0.45 -1.61; O -1.66 -0.30 1.67; Si 2.21 -0.70 1.57; Si -0.94 2.06 -1.65; Si -1.67 -1.06 -2.14; O -0.47 -2.63 1.33; Si -0.61 -0.25 2.97; Si -0.85 -3.18 -0.13; Si 2.17 1.96 -1.81; O 2.91 1.81 -0.40; Si -0.51 3.40 0.89"}, "highest_top": {"distance_from_the_lowest_site_Å": 3.9, "film's_bonds_changed_since_then": {"broken": {"Si–O": 2}, "made": {"Si–O": 1, "Si–Si": 1}}, "neighbours_Å": "O 1.67, O 2.30, O 2.41, O 2.67, O 2.82, O 2.87", "cell's_moment_μB": 0, "highest_filled_level": {"over_the_film's_valence_edge_eV": 0.48, "share_on_the_guest": 0.21}, "lowest_empty_level": {"over_the_film's_valence_edge_eV": 4.91, "share_on_the_guest": 0.72}, "film's_strain_energy_eV": 8.61, "atoms_within_3.6_Å_of_the_guest_xyz": "O 0.69 1.31 -0.77; O -1.07 -1.79 -0.98; O -0.78 0.15 2.28; O -2.04 1.62 0.57; O 1.23 -1.60 -1.97; O -0.95 -2.22 1.57; Si -1.37 1.68 2.06; Si -0.30 -1.93 -2.46; Si -1.68 -2.75 0.23; O -0.06 2.60 1.97; O 3.27 -0.71 -0.55; Si -1.09 -1.34 2.93; O -0.81 -0.69 -3.31"}, "hops": [{"top_eV": 1.75, "neighbours_at_the_top_Å": "O 1.82, O 2.20, O 2.21, O 2.37, O 2.40, O 2.75", "next_site_eV": 0.53, "neighbours_there_Å": "O 1.86, O 1.88, O 2.15, O 2.33, O 2.34", "guest_moves_Å": 2.9, "film's_largest_move_Å": 2.7, "lesser_sites_passed": 2}, {"top_eV": 2.12, "neighbours_at_the_top_Å": "O 1.81, O 2.00, O 2.13, O 2.23, O 2.36", "next_site_eV": 1.68, "neighbours_there_Å": "O 1.80, O 2.13, O 2.13, O 2.22, O 2.29", "guest_moves_Å": 0.1, "film's_largest_move_Å": 1.7, "lesser_sites_passed": 1}, {"top_eV": 2.47, "neighbours_at_the_top_Å": "O 1.67, O 2.30, O 2.41, O 2.67, O 2.82, O 2.87", "next_site_eV": 2.03, "neighbours_there_Å": "O 1.67, O 2.39, O 2.43, O 2.50, O 2.52, O 2.94", "guest_moves_Å": 2.9, "film's_largest_move_Å": 3.8, "lesser_sites_passed": 1}, {"top_eV": 2.43, "neighbours_at_the_top_Å": "O 1.66, O 2.41, O 2.47, O 2.81", "next_site_eV": 2.03, "neighbours_there_Å": "O 1.67, O 2.36, O 2.38, O 2.66, O 2.77, O 2.77", "guest_moves_Å": 2.7, "film's_largest_move_Å": 3.3, "lesser_sites_passed": 1}, {"top_eV": 2.4, "neighbours_at_the_top_Å": "O 1.66, O 2.27, O 2.36", "next_site_eV": 0.06, "neighbours_there_Å": "O 1.91, O 1.91, O 2.25, O 2.27, O 2.38", "guest_moves_Å": 3.9, "film's_largest_move_Å": 3.8, "lesser_sites_passed": 4}, {"top_eV": 0.82, "neighbours_at_the_top_Å": "O 1.86, O 1.94, O 2.17, O 2.36, O 2.63, O 2.84", "next_site_eV": 0.52, "neighbours_there_Å": "O 1.86, O 1.94, O 2.13, O 2.16, O 2.38, O 2.75", "guest_moves_Å": 1.8, "film's_largest_move_Å": 1.4}], "film's_bonds_changed_at_the_end": {"broken": {"Si–O": 3}, "made": {"Si–O": 2, "Si–Si": 1}}, "lasting_change_in_the_film_eV": 6.16}}}, "doubts": ["Some of these results are doubtful; see the notes after them."], "notes_on_the_results": {"doubts": ["In cell 2 the single points put the barrier far from the search's own, so an electronic state probably differs.", "In cell 3 the guest leaves the film damaged, so a lower way probably exists, which may be a collective one.", "In cell 4 the guest leaves the film damaged, so a lower way probably exists, which may be a collective one."]}, "run_times": ["further relaxations at one charge, in r²SCAN at the searches' cutoff, in our DFT code, 4 runs (109 atoms): 888 to 1,783 s each on 8 vCPUs (AMD EPYC).", "a stretch of the search for hops, in r²SCAN at the searches' cutoff, in our DFT code, 10 runs (109 atoms): 455 to 7,561 s each on 8 vCPUs (AMD EPYC).", "searches for saddles and their ends with a learned potential, and not DFT, 8 runs (109 atoms): 683 to 868 s each on one shared H100.", "saddles from proposed paths, in r²SCAN at the searches' cutoff, in our DFT code, 4 runs (109 atoms): 2,509 to 15,793 s each on 8 vCPUs (AMD EPYC, Intel Xeon).", "a stretch of the search for hops, in r²SCAN at the searches' cutoff, in our DFT code, 8 runs (109 atoms): 2,499 to 7,472 s each on 16 vCPUs (AMD EPYC, Intel Xeon, Intel Xeon 6975P-C).", "bands that could complete a lower chain, in r²SCAN at the searches' cutoff, in our DFT code, 3 runs (109 atoms): 18 to 71 s each on one H100.", "single points in r²SCAN, with the search for lower states, in our DFT code, 15 runs (108 to 109 atoms): 104 to 2,617 s each on 8 vCPUs (AMD EPYC, AMD EPYC 9755, Intel Xeon, Intel Xeon 6975P-C, Intel Xeon Platinum 8375C).", "single points in r²SCAN, then r²SCAN+rVV10, then PBEsol, with the search for lower states, in our DFT code, 11 runs (109 atoms): 141 to 877 s each on 8 vCPUs (AMD EPYC, AMD EPYC 9755, Intel Xeon, Intel Xeon 6975P-C).", "single points in HSE06, then DD-PBE0, with the search for lower states, in our DFT code, 10 runs (109 atoms): 26 to 45 s each on one H100.", "relaxations of the film with the guest taken out, in r²SCAN at the searches' cutoff, in our DFT code, 4 runs (108 atoms): 402 to 564 s each on 4 vCPUs (AMD EPYC 9755, Intel Xeon).", "a stretch of the search for hops, in r²SCAN at the searches' cutoff, in our DFT code (109 atoms): 1,053 s on one H100.", "single points in HSE06, then DD-PBE0, with the search for lower states, in our DFT code (109 atoms): 437 s on 16 vCPUs (AMD EPYC)."]}